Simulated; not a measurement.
{"series": "CH2CHCH* → CHCHCH* + H* on δ-Ni₂Si(100)", "what_changes": "the layer that covers the face", "about": "These values are gathered from the members' own records, and the series may have further members that aren't given here. A pair of members is compared in the methods that have both. The methods disagree on it if two put it in opposite orders, each by more than any stated margin, and it's otherwise too close to tell if one is within that margin. Signs are counted likewise. A percentage is null where the mean size is within the margin. Agreement between methods doesn't show that they're right.", "quantities": [{"quantity": "the top above the reactants, in eV", "methods_and_checks": ["Plane-wave PAW DFT. rev-vdW-DF2 made the structures and vibrations, from starts that learned potentials proposed, and r²SCAN+rVV10, optB88-vdW and RPBE are single points on those structures. optB88-vdW is close kin to rev-vdW-DF2, so their agreement shows little. RPBE has no dispersion, so it binds large fragments too weakly, to the slab and to each other. A star marks what is adsorbed. Energies are electronic, with no zero-point energy unless they say so. PET-MAD ran with D3 dispersion. A covered cell keeps its whole layer, and no barrier to getting through that is counted. Against 15 barriers of small molecules on Ru, Rh, Ir and NiAl, derived from measurements (three are those of functionals that match molecular beams, one of them RPBE), the mean absolute error was 0.41 eV (46% of the mean size) in rev-vdW-DF2, 0.50 (55%) in r²SCAN+rVV10, 0.35 (39%) in optB88-vdW and 0.16 (18%) in RPBE. On average rev-vdW-DF2 put the 7 from the gas 0.56 eV (77%) too low, the 5 splittings on the surface 0.29 eV (31%) too low and the 3 recombinations 0.28 eV (22%) too high. In rev-vdW-DF2, 29 differences between them of over 0.2 eV (0.87 on average) were 58% off, and 86% had the right sign. So rev-vdW-DF2 missed our pass mark (0.2 eV and 25%, with differences under 50% off and 85% right in sign). RPBE met it. Trends between faces are barely tested. No measured case had a halogen, a precursor or a large ligand, or was on Mo or a silicide. That check is of clean faces. Among spectators only two values were checked, water's binding among O on Ru and CO's barrier to burning among O on Rh (with 0.44 of a layer, against the measured 0.5), and the mean absolute error was 0.18 eV (20% of the mean size) in rev-vdW-DF2, 0.33 (37%) in r²SCAN+rVV10, 0.18 (21%) in optB88-vdW and 0.27 (30%) in RPBE. These are too few for a pass."], "members": [{"member": "none", "rev-vdW-DF2": 0.55, "r²SCAN+rVV10": 0.56, "optB88-vdW": 0.6, "RPBE": 0.66}, {"member": "Si*, 16 in the cell, or 15.3 a nm²", "note": "Its own record lists doubts.", "rev-vdW-DF2": 1.63, "r²SCAN+rVV10": 1.73, "optB88-vdW": 1.59, "RPBE": 1.51}], "agreement": {"margin": 0.05, "all methods but RPBE": {"on_each_member's_sign": {"agree": 2, "disagree": 0}, "on_each_pair's_order": {"agree": 1, "disagree": 0}}, "all methods": {"on_each_member's_sign": {"agree": 2, "disagree": 0}, "on_each_pair's_order": {"agree": 1, "disagree": 0}}, "r²SCAN+rVV10 against rev-vdW-DF2": {"on_each_member's_sign": {"agree": 2, "disagree": 0}, "on_each_pair's_order": {"agree": 1, "disagree": 0}, "mean_difference": 0.055, "mean_absolute_difference_as_percent_of_the_mean_size": 5.0, "mean_absolute_difference_in_changes_between_members_as_percent_of_their_mean_size": 8.3}, "optB88-vdW against rev-vdW-DF2": {"on_each_member's_sign": {"agree": 2, "disagree": 0}, "on_each_pair's_order": {"agree": 1, "disagree": 0}, "mean_difference": 0.005, "mean_absolute_difference_as_percent_of_the_mean_size": 4.1, "mean_absolute_difference_in_changes_between_members_as_percent_of_their_mean_size": 8.3}, "RPBE against rev-vdW-DF2": {"on_each_member's_sign": {"agree": 2, "disagree": 0}, "on_each_pair's_order": {"agree": 1, "disagree": 0}, "mean_difference": -0.005, "mean_absolute_difference_as_percent_of_the_mean_size": 10.6, "mean_absolute_difference_in_changes_between_members_as_percent_of_their_mean_size": 21.3}}}]}